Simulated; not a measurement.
{"formula": "CuBe2GaSe4", "space_group": "I-42m", "property": "band gap", "method": {"name": "HSE06, without phonons or spin–orbit coupling, but for the values that name the coupling", "program": "dft", "known_error": "In our tests on 80 compounds of Cu or Ag, HSE06 missed the measured gap by 0.35 eV on average, and was usually too narrow."}, "notes": ["Coordinates of k are in the reciprocal axes of the conventional cell."], "structure": {"cell": {"a": 5.371, "c": 10.768}, "sites": [["Cu", "2a", 0, 0, 0], ["Be", "4d", 0, 0.5, 0.25], ["Ga", "2b", 0, 0, 0.5], ["Se", "8i", 0.2481, 0.2481, 0.1355]], "relaxed_in": "r²SCAN", "starting_structure": "a calculated one, made by putting other elements into a structure from the Materials Project or the Crystallography Open Database and relaxing it with the learned potential PET-OMat"}, "values": {"band_gap_eV": 2.78, "gap_type": "indirect", "valence_top_at": "Γ", "conduction_bottom_at": "zone-boundary point k = (0, 0, 1)", "least_direct_gap_eV": 2.82, "least_direct_gap_at": "Γ", "band_gap_with_spin_orbit_eV": 2.71}, "ground_state": {"method": "r²SCAN", "program": "dft", "energy_above_hull_meV_per_atom": 26, "band_gap_eV": 2.01, "magnetic_order": "none"}, "notes_on_the_results": {"notes": ["The gap with spin–orbit coupling is HSE06's, less the 0.07 eV that the coupling takes from the gap in r²SCAN on this structure."]}, "run_times": {"this_property": ["HSE06 single point with band energies (8 atoms, 75 k-points, bands at 3 k-points): 39 s on 16 vCPUs (Intel Xeon).", "r²SCAN+SOC single point with band energies (8 atoms, 75 k-points, with a search for the band edges): 28 s on 16 vCPUs (AMD EPYC).", "Together these used 18 vCPU-minutes.", "Of these, the runs added for a study of the band edges with spin–orbit coupling used 7.5 vCPU-minutes."]}}